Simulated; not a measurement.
{"formula": "IrAu4Zn5", "space_group": "P4/mmm", "property": "optical response and colour of a metal", "method": {"name": "r²SCAN", "program": "dft", "known_error": "In our tests on 21 metals, its reflectance near 633 nm missed the measured one by 4 percentage points in the median, but by 19 to 28 in copper, TiN and AuAl₂, and in an earlier test by 38 in VN."}, "notes": ["The spectrum is that of independent particles, without local fields or spin–orbit coupling. The free electrons' damping isn't calculated, but taken as 0.1 eV. The transitions between bands are smeared by 0.1 eV, and their lifetimes, which would smooth peaks and dips, are left out.", "A reflectance is a flat surface's at normal incidence, and the colour is that of its mirror reflection in daylight. They and ε are means over polarisations. The film is free-standing and has that mean ε, and the sunlight is AM1.5G. The sphere is far smaller than the wavelength, and a value for a range is a mean over photon energy.", "r²SCAN puts the filled d bands of Au too high, so any transitions from them begin too low, in a true metal by some tenths of an eV.", "The lowest plasmon is taken as the first energy at which ε₁ rises through zero with an ε₂ under 2, or under 5 if that zero is sharp."], "structure": {"cell": {"a": 3.052, "c": 16.297}, "sites": [["Ir", "1a", 0, 0, 0], ["Au", "2g", 0, 0, 0.1921], ["Au", "2g", 0, 0, 0.3982], ["Zn", "1d", 0.5, 0.5, 0.5], ["Zn", "2h", 0.5, 0.5, 0.0887], ["Zn", "2h", 0.5, 0.5, 0.2949]], "relaxed_in": "r²SCAN", "starting_structure": "a calculated one from the Alexandria database"}, "values": {"unscreened_plasma_energy_of_free_electrons_eV": 7.15, "least_unscreened_plasma_energy_over_polarisations_eV": 6.59, "polarisation_of_plasmon_and_onset": "across c", "lowest_plasmon_eV": null, "interband_onset_eV": null, "reflectance_percent": {"450 nm": 63, "550 nm": 65, "633 nm": 77, "650 nm": 78}, "permittivity_at_633_nm": {"ε1": -15, "ε2": 11}, "interband_ε2": {"0.5 eV": 81, "0.75 eV": 52, "1 eV": 43, "1.25 eV": 26, "1.5 eV": 19, "2 eV": 10, "3 eV": 8.2, "5 eV": 5.1}, "plasmonic_quality_−ε1/ε2_at_633_nm": 1.4, "colour_CIELAB": {"L*": 85, "a*": 6, "b*": 4, "C*": 7}, "sunlight_absorbed_by_an_opaque_piece_percent": 24, "daylight_through_a_10_nm_film_percent": 31, "width_of_hyperbolic_range_eV": 0.0, "absorption_of_a_small_sphere_in_water_um2_per_um3": {"400 to 700 nm": 20, "700 to 1350 nm": 2.4}, "mean_interband_ε2_from_800_to_2500_nm": 41}, "ground_state": {"method": "r²SCAN", "program": "dft", "energy_above_hull_meV_per_atom": 12, "magnetic_order": "none"}, "notes_on_the_results": {"notes": ["The free electrons' plasma energy is 7.15 eV (7.4 across c and 6.6 along c). The plasmon is given for light polarised across c, where the crystal conducts best. That polarisation's ε₁ first rises through zero at 7.52 eV, but with an ε₂ of 3.9 that is too damped to count as a plasmon. With such a loss a zero counts only if its width is under a fifth of its energy, and this one's width is more than that energy. That polarisation has no plasmon up to 23 eV.", "For light polarised across c, the ε₂ of the transitions between bands is already over 1 at 0.3 eV, the lowest energy that is looked at, so no onset is given.", "At 633 nm, depending on the polarisation, it reflects 77% across c and 75% along c, a contrast of 2 points.", "The absorption of a small sphere of it in water has no strong, clear peak between 0.5 and 5 eV, but rises to 84 μm² per μm³ by 5 eV. The sphere's plasmon needs ε₁ near −3.5 and a small ε₂.", "From 6.51 eV to 7.51 eV, ε₁ is negative for one polarisation and positive for another. But to count as hyperbolic it has to be larger in size than ε₂ in both, and no such range is 0.05 eV wide. Within that stretch it comes nearest at 7.20 eV, where ε is −0.29 + 4.2i across c and 0.31 + 3.8i along c."]}, "run_times": {"this_property": ["r²SCAN single point with independent-particle optics (10 atoms, 392 k-points, 131 bands, k·p interpolation between the k-points): 83 s on 4 vCPUs (AMD EPYC)."]}}